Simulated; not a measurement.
{"formula": "Ge(SeO3)2", "space_group": "Pa-3", "property": "lattice thermal conductivity", "of": {"temperature_K": 600}, "method": {"name": "the phonons' Boltzmann equation with three-phonon, four-phonon and isotope scattering, and wave-like tunnelling between branches, on forces from r²SCAN", "program": "The DFT code, phono3py 4.13 and FourPhonon 1.3, with our own scripts for the force constants", "known_error": "Our test against measurement left out runs that failed such a check."}, "notes": ["The crystal is taken as perfectly ordered, and any mixing of its elements on one kind of site, as in a solid solution, would usually lower the conductivity, and greatly if their masses differ widely.", "Wavevectors q are in the reciprocal axes of the conventional cell.", "The remaining notes are on the crystal's structure and ground state.", "The gap in r²SCAN is typically 20 to 30% too narrow, by our tests."], "caution": "Some of these results are doubtful; see the notes after them.", "structure": {"cell": {"a": 7.799}, "sites": [["Ge", "4a", 0, 0, 0], ["Se", "8c", 0.3297, 0.3297, 0.3297], ["O", "24d", 0.0279, 0.7384, 0.4699]], "relaxed_in": "r²SCAN", "starting_structure": "a calculated one from the Materials Project"}, "values": {"conductivity_W_per_m_K": null}, "ground_state": {"method": "r²SCAN", "program": "dft", "energy_above_hull_meV_per_atom": 5, "magnetic_order": "none"}, "notes_on_the_results": {"notes": ["The conductivity isn't settled, since the mesh of phonons is too coarse for it.", "The solution itself came to 2.26 W/(m K), as a mean over directions. That and the figures below may be far off, and count as no values. The force constants were fitted to the forces in 40 randomly displaced supercells, with Born charges found by perturbation theory with r²SCAN.", "The heat capacity is 2.85 MJ/(m³ K). In displacements as large as classical thermal motion's, the cubic forces are 20% of the harmonic ones. The strongest bonds set that figure, which says little of a loosely held atom. Over all the modes, most of which carry little heat, the phonons' widths are on average 5.1% of their frequencies. Four-phonon collisions make 27% of the scattering of those that carry the heat.", "Half of the heat is carried by phonons below 45 cm⁻¹, and nine tenths below 199, in a spectrum that reaches 869 and whose widest gap runs from 352 to 450. Half is carried by free paths of over 16 nm, in modes that hold 0.47% of the heat capacity. Half is carried by phonons that are faster than 3.2 km/s, and half by those that live longer than 6.7 ps. These medians follow whichever modes still carry the heat, so more scattering can raise them.", "By frequency, in steps of 50 cm⁻¹ from zero, the shares of the heat are 57, 22, 7, 4, 1, 3 and 1%, with 4% above 350. By branch, counted from the lowest at each wavevector, the first 6 carry 21, 23, 17, 9, 3 and 2%, and the other 102 together 25%.", "These are the 8 modes with the largest shares of the heat on this mesh of 125 wavevectors, each with its number of equivalent wavevectors, its frequency, speed and lifetime, and their joint share: branch 3 at q = (1/5, 0, 0), ×6, 38 cm⁻¹, 4.2 km/s, 16 ps, 14.1%; branch 1 at q = (1/5, 0, 0), ×6, 32 cm⁻¹, 3.6 km/s, 18 ps, 11.7%; branch 2 at q = (1/5, 1/5, 0), ×12, 45 cm⁻¹, 3.6 km/s, 9.2 ps, 10.1%; branch 2 at q = (1/5, 0, 0), ×6, 32 cm⁻¹, 3.6 km/s, 12 ps, 8.1%; branch 4 at q = (1/5, 1/5, 0), ×12, 61 cm⁻¹, 4.0 km/s, 3.8 ps, 5.4%; branch 1 at q = (2/5, 1/5, 0), ×12, 48 cm⁻¹, 3.0 km/s, 5.0 ps, 3.0%; branch 1 at q = (1/5, 1/5, 0), ×12, 27 cm⁻¹, 2.1 km/s, 7.6 ps, 2.9%; branch 2 at q = (1/5, 1/5, 1/5), ×8, 41 cm⁻¹, 2.5 km/s, 7.3 ps, 2.5%. The modes nearest Γ also stand for the longer waves that the mesh misses, so their shares, and those of the lowest frequencies, depend on the mesh. The four-phonon rates are sampled at random, so the lifetime and share of a mode that is scattered mostly that way can be far off.", "It would be 32% higher without four-phonon scattering, the same with one isotope of each element, and the same by relaxation times, which treat every collision as resisting the flow. Tunnelling between modes gives 33% of it, or 0.74 W/(m K), which is left out of the shares of the heat above. Our own correction for the longest sound waves, which phono3py's mesh samples poorly, gives 14% of the conductivity. In grains of 100 nm, whose walls scatter every phonon, it is 1.92 W/(m K), or 85% as much. Of the heat in those grains, tunnelling aside, half is carried below 59 cm⁻¹ and nine tenths below 259, and the lowest three branches carry 52%. Tunnelling isn't calculated again for the mean values without four-phonon scattering, with one isotope of each element and in grains, but is held at 0.74 W/(m K).", "By the fitted force constants, the lowest optical mode at Γ is 65 cm⁻¹, with 75% of its kinetic energy on O and 25% on Se; and the lowest mode of the waves that double the cell, at M, is 49 cm⁻¹, with 42% of its kinetic energy on O, 36% on Se and 22% on Ge.", "At 600 K its phonons are strongly damped. Heat then also shifts their frequencies, which is left out, and can change the value by a third or more.", "A separate calculation of its harmonic spectrum, by frozen waves, found no imaginary mode at its own wavevectors.", "The remaining notes are on the crystal's structure and ground state.", "The crystal lies 5 meV per atom above another structure of this formula, one from the Materials Project in space group P2_1/c."]}, "run_times": {"this_property": ["Drawing of randomly displaced supercells: 2 s on 4 vCPUs (AMD EPYC).", "r²SCAN single point, 44 runs: from 14 s (108 atoms, 4 k-points) to 47 s (180 atoms, 4 k-points) on 16 vCPUs (AMD EPYC), summing to 19 min.", "r²SCAN DFPT permittivity and Born charges with their ground state (36 atoms, 3×3×3 k-mesh, further k-points of its own for the field's response): 17 s on 16 vCPUs (AMD EPYC).", "phono3py and FourPhonon, phonon Boltzmann transport with three-phonon scattering and randomly sampled four-phonon processes, after a fit of force constants to given forces (36 atoms, 125 three-phonon q-points): 1.9 min on 16 vCPUs (Intel Xeon).", "Together these used 5.7 vCPU-hours."]}}